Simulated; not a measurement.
{"formula": "LiVOF4", "space_group": "P2_1/c", "property": "relaxed structure and formation energy", "method": {"name": "r²SCAN", "program": "dft", "known_error": "On oxides and halides in our tests, it missed measured formation enthalpies by 0.07 eV per atom and volumes by 1% on average. Its competing phases and elements may have used any of our builds. Put on one zero, their energies agreed within 0.13 meV per atom in nine of ten, but about one magnetic run in fifty ended in another state."}, "notes": ["A learned potential took the relaxation's first steps, and DFT finished it. No distortion of lower symmetry was looked for, except any that an order of spins or orbitals brings, so the crystal may be unstable against one.", "The hull is built from a list of measured and predicted phases of these elements, in the same method. Most of those were relaxed by a learned potential and then loosely by DFT, which in a few left the potential's cell as it was.", "In our tests the cohesive energies of 22 transition metals missed by 0.4 eV per atom on average, and a compound carries its elements' errors in proportion.", "A label such as F1 counts that element's sites, in the structure's order.", "The formation energy is relative to bcc Li, bcc V, O₂ molecules and F₂ molecules.", "In a chromate or an alkali metal's vanadate, the gap in r²SCAN can be too wide, as four were by 15 to 23% in our tests."], "values": {"formation_energy_eV_per_atom": -3.003, "energy_above_hull_meV_per_atom": 0, "cohesive_energy_eV_per_atom": 4.8, "band_gap_eV": 3.72, "gap_is_direct": false, "least_direct_gap_eV": 3.73, "density_g_per_cm3": 3.17, "volume_Å3_per_atom": 11.21, "magnetic_order": "none", "dimensions_of_bonding": 3, "is_polar": false, "nearest_neighbours_Å": {"V–O": 1.57, "V–F": 1.78, "Li–F": 1.96}, "neighbours": {"Li": "5 F at 1.96 to 2.21 Å and 1 O at 2.06 Å [LiF₅O octahedron, uneven bonds, angles 73 to 106°]", "V": "1 O at 1.57 Å and 5 F (4 at 1.78 to 1.88 and 1 at 2.42 Å)", "O": "1 V at 1.57 Å and 1 Li at 2.06 Å", "F1": "1 V at 1.83 Å and 2 Li at 2.08 and 2.21 Å", "F2 and F3": "1 V at 1.78 to 1.79 Å and 1 Li at 1.96 to 2.11 Å", "F4": "2 V at 1.88 and 2.42 Å and 1 Li at 1.96 Å"}, "shortest_distances_of_other_pairs_Å": {"Li–V": 3.04, "Li–Li": 3.86, "V–V": 3.92}, "lowest_mixture_of_other_formulas": [{"formula": "Li2VOF5", "space_group": "P3_1", "share_of_atoms": 0.643, "formation_energy_eV_per_atom": -3.028, "structure_is_from": "the Materials Project"}, {"formula": "VOF3", "space_group": "P-42_1m", "share_of_atoms": 0.357, "formation_energy_eV_per_atom": -2.857, "structure_is_from": "the Materials Project"}], "energy_above_that_mixture_meV_per_atom": -36}, "structure": {"cell": {"a": 5.339, "b": 4.831, "c": 12.355, "beta": 99.83}, "sites": [["Li", "4e", 0.1587, 0.2022, 0.3633], ["V", "4e", 0.3185, 0.172, 0.1387], ["O", "4e", 0.1483, 0.5845, 0.5989], ["F", "4e", 0.0906, 0.1142, 0.6968], ["F", "4e", 0.2704, 0.1139, 0.5189], ["F", "4e", 0.3761, 0.5689, 0.3861], ["F", "4e", 0.4225, 0.0612, 0.2857]], "relaxed_in": "r²SCAN", "before_relaxation": {"source": "a guess, made by putting other elements into another crystal's structure, and relaxing or resizing it with learned potentials", "space_group": "P2_1/c", "cell": {"a": 5.366, "b": 4.976, "c": 13.047, "beta": 100.56}, "sites": [["Li", "4e", 0.1872, 0.2076, 0.3759], ["V", "4e", 0.3013, 0.169, 0.1418], ["O", "4e", 0.1202, 0.5776, 0.6044], ["F", "4e", 0.0857, 0.0898, 0.6826], ["F", "4e", 0.2814, 0.1425, 0.5217], ["F", "4e", 0.3915, 0.5531, 0.3759], ["F", "4e", 0.3946, 0.0732, 0.2827]]}}, "notes_on_the_results": {"notes": ["Through its 1 O and 5 F, Li shares an edge with 1 V, and corners with 2 Li (Li–F–Li 128°) and 5 V. Through its 1 O and 5 F, V shares an edge with 1 Li, and corners with 5 Li and 2 V (V–F–V 130°).", "Another structure of this formula, one from the Materials Project in space group P1, lies 45 meV per atom above the crystal.", "No moments survive from a start with parallel spins.", "The band gap is indirect, from the zone-boundary point k = (0.5, 0, 0) to a point near k = (0, 0.26, 0). The least direct gap lies at the zone-boundary point k = (0.5, 0, 0). Here k is in the reciprocal axes of the conventional cell."]}, "run_times": {"relaxation_and_ground_state": ["The learned potential PET-OMat, first guess at the structure, which DFT may not use (28 atoms): 9 s on 4 vCPUs (Intel Xeon).", "r²SCAN single point, 2 runs (28 atoms): 6 s (32 k-points, spin-polarised) and 8 s (120 k-points) on 16 vCPUs (Intel Xeon).", "r²SCAN relaxation (28 atoms, 32 k-points, 9 steps): 18 s on 16 vCPUs (Intel Xeon).", "r²SCAN single point with band energies, 2 runs (28 atoms, 32 k-points): 6 s (bands at 24 k-points) and 11 s (bands at 93 k-points) on 16 vCPUs (Intel Xeon).", "Together these used 14 vCPU-minutes."]}}